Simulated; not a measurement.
{"reaction": "[Sr(H₂O)₉]²⁺ + NH₂OH ⇌ [Sr(NH₂OH)(H₂O)₇]²⁺ + 2 H₂O", "what": "Binding of NH₂OH, to give Sr(II) with 1 × hydroxylamine, at a net charge of +2", "ligand": {"name": "hydroxylamine", "as_a_neutral_molecule": "NH₂OH", "SMILES_without_its_movable_protons,_and_with_its_donors_numbered": "[NH2:1][O-:2]"}, "about": "An equilibrium in water at 25 °C and infinite dilution, of the sort that decides what wet etches, cleans and polishes dissolve and keep in solution. A complex here has one central atom, and is given in its lowest form found, with whatever number of bound waters that has. Ions and ligands are crossed to fill series, so many of these species would really precipitate, polymerise or react further, or form too slowly to be seen, and none of that is considered.", "series": ["Binding of NH₂OH, to give M(II) with 1 × hydroxylamine, at a net charge of +2", "Binding of L, with a charge of 0, to give Sr(II) with 1 × L, at a net charge of +2", "Binding of NH₂OH, to give Sr(II) with n × hydroxylamine, at a net charge of +2"], "method": {"solvent": "There are two models of the water, both inside a continuum. The fuller one gives each solute 12 explicit outer waters, beyond any that are bound to its centre. The other has no outer waters. The continuum has no hydrogen bonds, and hydrates small or highly charged ions too weakly, so without outer waters a reaction that neutralises charge is often too favourable by many powers of ten.", "structures": "The learned potential OrbMol-v2, with a cheap continuum and corrections from DFT, searched the number of bound waters, the donors, the protons' places, the shape and the conformation. The lowest forms were then relaxed in B3LYP-D4 by PySCF, in C-PCM water with SMD's radii, with def2-SVP on H to F, def2-TZVP on heavier atoms (less the main groups' f functions), and diffuse functions on N, chalcogens and halogens. They were ranked by their free energy in ωB97M-V, the main method, less 8 kJ/mol for each bound water, which is our estimate of its gain from outer waters. The lowest was given outer waters, as were any close second and any likely form with one or two more bound waters, which may last only among outer ones. The lowest of those was then taken, by that method and the potential's vibrations, or by DFT's own where those were in doubt. It's used in every method. The model with no outer waters uses the form from which that cluster was begun, which needn't be its own lowest. Except under its clusters, a species is described below as it is with no outer waters.", "outer_waters": "The learned potential searched about 250 arrangements of the outer waters on that form, and B3LYP-D4 relaxed the whole of the likeliest cluster in which the solute keeps its protons and ligands. Its vibrations are from one-sided differences of DFT's forces, less the potential's estimate of their anharmonic error. A solute X has the chemical potential of X(H₂O)₁₂, less that of (H₂O)₁₂ at a twelfth of the liquid's concentration. One minimum so stands for the liquid's many arrangements. Bound waters may come off as it relaxes, which leaves more than 12 outer ones, and those further ones are subtracted at water's own chemical potential. The solute's conformation isn't searched again among the waters, so it may keep an inner hydrogen bond that they would really open. A free ligand, or an ion with only water's ligands, usually has the mean of two or three independent searches. Any CCSD(T) value with outer waters is ωB97M-V's, plus what CCSD(T) changes in the reaction without them, in which each proton is for this counted as H₃O⁺ less H₂O. There is none if a species has another form among the waters.", "free_energies": "All methods share the terms for nuclear motion: a rigid rotor with B3LYP-D4's unscaled harmonic vibrations, from differences of its forces, with Grimme's free-rotor entropy for modes under about 100 cm⁻¹. Small imaginary wavenumbers, which waters' nearly free turns often give, count as real. The terms include the spin's multiplicity and the symmetry number, which for a complex and its clusters is that of its donors on the nearest ideal polyhedron, halved if it's chiral and its ligand isn't. A linear complex has the whole molecule's, if that is larger. Other forms, conformers and orbital degeneracy aren't counted. Solutes are at 1 mol/L, and water is the pure liquid.", "energies": "Final energies are single points by PySCF, in the def2-TZVPD basis with density fitting, in SMD's continuum of water at 25 °C, with SMD18's radii for Br and I and at least 2 Å for each metal. Elements past Kr have def2's scalar-relativistic core potentials, and there is no other relativity, no spin–orbit coupling and no counterpoise correction. The second continuum is C-PCM, with 1.2 times the van der Waals radii (1.32 Å for H, and at least 2.4 Å for metals) and no surface tensions. The values in a vacuum are on the same structures. There most ions with two or more negative charges don't bind their last electrons, which only the basis holds in.", "water": "With outer waters, a water molecule's chemical potential is the step from (H₂O)₁₂ to (H₂O)₁₃, by the means of about 16 searches of each. Without them, it's that of one molecule in the continuum, at 55.34 mol/L.", "properties": "Charges, spins and Wiberg's bond orders are of ωB97M-V's orbitals in SMD, in intrinsic atomic orbitals that are built on the free atoms' Hartree–Fock orbitals. The frontier levels are that calculation's too, where the lowest empty one is often a diffuse state, and the dipole is about the centre of mass.", "tests": "Of 464 species that were searched again with twice the starts, 13 came out over 14 kJ/mol lower with outer waters, which is 2.5 powers of ten in a constant, and 13 as much higher. The largest fall was 25 kJ/mol. Of 925 searches of outer waters on ions that had several, 1 ended over 25 kJ/mol above their middle one, or the lower of two. Such a stray is left out, but wouldn't be noticed in a complex with a ligand, which nearly always has only one. In 189 reactions with no outer waters, ωB97M-V/def2-QZVPPD was 2.9 kJ/mol from the main method on average (4.2% of their free energies' mean size). In 189 reactions with no outer waters, ωB97M-V by Psi4 was 0.9 kJ/mol from the main method on average (1.3% of their free energies' mean size).", "runs": "The runs below include those on rival forms, whose warnings needn't apply to the forms that are used."}, "results": [{"model": "with 12 outer waters", "equation": "[Sr(H₂O)₉]²⁺ + NH₂OH ⇌ [Sr(NH₂OH)(H₂O)₇]²⁺ + 2 H₂O", "known_error": "Against 553 binding constants that were measured, or follow from measured constants, ωB97M-V's values with 12 outer waters were 2.5 powers of ten off on average (50% of their mean size), with a mean error of +1.8. The other methods' average misses were: PBE0-D3(BJ) 3.3, r²SCAN-D4 2.9, CCSD(T) 2.5 (on 131). Between like-charged cases that differ only in the ion or the ligand, the 2741 changes were off by 67% of their measured mean size, and 92% of the 1754 of a power of ten or more had the right sign. Within one oxidation state, the 2708 changes were off by 67% of their measured mean size, and 92% of the 1736 of a power of ten or more had the right sign. The check of ωB97M-V, whose marks were 2 powers of ten, 50% and 85%, was missed. For the 270 with a ligand that we class, like this one, as binding by one donor, the mean error was +0.3, with a standard deviation of 1.9. For the 78 with this case's charges, the mean error was +2.4, with a standard deviation of 1.8. For the 11 with this ion, the mean error was +0.3, with a standard deviation of 3.9. Too few have this ligand to give an error for those.", "scatter": "Independent searches of one solute's outer waters scatter by about 6 kJ/mol, which here is a standard deviation of about 1.4 in the value.", "log₁₀ K of binding": {"ωB97M-V": 1.3, "PBE0-D3(BJ)": 3.3, "r²SCAN-D4": 1.8}, "agreement": "The 3 methods agree in sign, and span 2.0, or 154% of ωB97M-V's value. They share the structures and the model of the water, whose errors aren't in that spread."}, {"model": "with no outer waters", "equation": "[Sr(H₂O)₉]²⁺ + NH₂OH ⇌ [Sr(NH₂OH)(H₂O)₇]²⁺ + 2 H₂O", "known_error": "Against 553 binding constants that were measured, or follow from measured constants, ωB97M-V's values with no outer waters were 9.3 powers of ten off on average (185% of their mean size), with a mean error of +9.3. The other methods' average misses were: PBE0-D3(BJ) 10.0, r²SCAN-D4 10.1, LC-ωPBE-D3(BJ) 10.4, CCSD(T) 9.1 (on 188). Between like-charged cases that differ only in the ion or the ligand, the 2741 changes were off by 121% of their measured mean size, and 93% of the 1754 of a power of ten or more had the right sign. Within one oxidation state, the 2708 changes were off by 120% of their measured mean size, and 93% of the 1736 of a power of ten or more had the right sign. The check of ωB97M-V, whose marks were 2 powers of ten, 50% and 85%, was missed. For the 270 with a ligand that we class, like this one, as binding by one donor, the mean error was +6.9, with a standard deviation of 5.1. For the 78 with this case's charges, the mean error was +4.3, with a standard deviation of 3.5. For the 11 with this ion, the mean error was +4.6, with a standard deviation of 4.9. Too few have this ligand to give an error for those.", "log₁₀ K of binding": {"ωB97M-V": -0.5, "PBE0-D3(BJ)": 0.7, "r²SCAN-D4": -0.6, "LC-ωPBE-D3(BJ)": 0.8}, "agreement": "The 4 methods differ in sign, and span 1.4. They share the structures and the model of the water, whose errors aren't in that spread.", "in_another_continuum": {"ωB97M-V in C-PCM": -1.8}}], "free_energy's_parts_kJ_per_mol": {"ωB97M-V energy in a vacuum": 55.4, "ωB97M-V SMD solvation": -48.6, "B3LYP-D4 nuclear motion, with spin and symmetry": -3.7, "total with no outer waters": 3.1, "ωB97M-V change to the model with outer waters": -10.6, "total with 12 outer waters": -7.5}, "species": [{"species": "[Sr(H₂O)₉]²⁺", "spin": "singlet", "coordination_number": 9, "shape": "tricapped trigonal prismatic", "bonds_to_the_centre": [{"donor": "H₂O", "B3LYP-D4_lengths_Å": [2.649, 2.651, 2.651, 2.652, 2.655, 2.657, 2.689, 2.695, 2.705], "ωB97M-V_bond_orders": [0.05, 0.05, 0.05, 0.05, 0.05, 0.05, 0.04, 0.04, 0.04]}], "ωB97M-V_charges_e": {"Sr": 1.78, "H₂O, on average": 0.02}, "most_positive_proton": {"on": "O", "ωB97M-V_charge_e": 0.421, "B3LYP-D4_bond_length_Å": 0.969}, "ωB97M-V_levels_eV": {"highest filled": -11.911, "lowest empty": 0.243}, "ωB97M-V_dipole_D": 2.16, "ωB97M-V_SMD_solvation_energy_kJ_per_mol": -810.6, "B3LYP-D4_zero_point_energy_kJ_per_mol": 547.8, "B3LYP-D4_symmetric_stretch_of_the_bonds_to_the_centre_cm⁻¹": 219, "symmetry_number": 6, "searched": {"relaxations by the learned potential": 264, "constitutions ranked by DFT": 10, "forms that DFT began to relax": 6}, "other_forms": [{"form": "[Sr(H₂O)₈]²⁺", "spin": "singlet", "shape": "square antiprismatic", "donors": {"H₂O": 8}, "free_energy_above_it_with_no_outer_waters_kJ_per_mol": {"ωB97M-V": 1.1, "PBE0-D3(BJ)": -2.7, "r²SCAN-D4": 2.9, "LC-ωPBE-D3(BJ)": -4.3}}, {"form": "[Sr(H₂O)₇]²⁺", "spin": "singlet", "shape": "capped trigonal prismatic", "donors": {"H₂O": 7}, "free_energy_above_it_with_no_outer_waters_kJ_per_mol": {"ωB97M-V": 0.8, "PBE0-D3(BJ)": -6.0, "r²SCAN-D4": 3.9, "LC-ωPBE-D3(BJ)": -8.9}}], "forms_compared_with_outer_waters": {"about": "Each is from its own search, and as DFT left it. Their free energies are by ωB97M-V and the learned potential's vibrations, and are unsure by about 10 kJ/mol. ", "forms": [{"form": "[Sr(H₂O)₉]²⁺", "spin": "singlet", "shape": "capped square antiprismatic", "donors": {"H₂O": 9}, "free_energy_kJ_per_mol": 0}, {"form": "[Sr(H₂O)₇]²⁺", "spin": "singlet", "shape": "capped trigonal prismatic", "donors": {"H₂O": 7}, "free_energy_kJ_per_mol": 7}]}, "its_clusters_with_outer_waters": [{"hydrogen_bonds_given_to_the_outer_waters": 16, "hydrogen_bonds_taken_from_them": 8, "ωB97M-V_charge_on_them_e": 0.35, "B3LYP-D4_bonds_to_the_centre_Å": {"H₂O": [2.667, 2.672, 2.692, 2.709, 2.725, 2.726, 2.738, 2.742, 2.793]}, "ωB97M-V_chemical_potential_less_that_with_no_outer_waters_kJ_per_mol": 20.3}, {"hydrogen_bonds_given_to_the_outer_waters": 15, "hydrogen_bonds_taken_from_them": 6, "ωB97M-V_charge_on_them_e": 0.44, "B3LYP-D4_bonds_to_the_centre_Å": {"H₂O": [2.648, 2.669, 2.695, 2.701, 2.701, 2.717, 2.749, 2.789, 2.792]}, "ωB97M-V_chemical_potential_less_that_with_no_outer_waters_kJ_per_mol": 24.8}]}, {"species": "NH₂OH", "spin": "singlet", "the_ligands'_movable_protons_are_on": {"O on N": 1}, "most_positive_proton": {"on": "O", "ωB97M-V_charge_e": 0.421, "B3LYP-D4_bond_length_Å": 0.969}, "ωB97M-V_most_negative_donor's_charge_e": -0.55, "ωB97M-V_levels_eV": {"highest filled": -10.035, "lowest empty": 1.509}, "ωB97M-V_dipole_D": 0.78, "ωB97M-V_SMD_solvation_energy_kJ_per_mol": -21.9, "B3LYP-D4_zero_point_energy_kJ_per_mol": 104.1, "symmetry_number": 1, "searched": {"relaxations by the learned potential": 132, "constitutions ranked by DFT": 2, "forms that DFT began to relax": 3}, "its_clusters_with_outer_waters": [{"hydrogen_bonds_given_to_the_outer_waters": 2, "hydrogen_bonds_taken_from_them": 2, "ωB97M-V_charge_on_them_e": -0.06, "ωB97M-V_chemical_potential_less_that_with_no_outer_waters_kJ_per_mol": 6.5}, {"hydrogen_bonds_given_to_the_outer_waters": 2, "hydrogen_bonds_taken_from_them": 2, "ωB97M-V_charge_on_them_e": -0.05, "ωB97M-V_chemical_potential_less_that_with_no_outer_waters_kJ_per_mol": 9.8}, {"hydrogen_bonds_given_to_the_outer_waters": 1, "hydrogen_bonds_taken_from_them": 2, "ωB97M-V_charge_on_them_e": -0.06, "ωB97M-V_chemical_potential_less_that_with_no_outer_waters_kJ_per_mol": 15.2}]}, {"species": "[Sr(NH₂OH)(H₂O)₇]²⁺", "spin": "singlet", "coordination_number": 8, "shape": "dodecahedral", "bonds_to_the_centre": [{"donor": "amine N of NH₂OH", "B3LYP-D4_lengths_Å": [2.768], "ωB97M-V_bond_orders": [0.06]}, {"donor": "H₂O", "B3LYP-D4_lengths_Å": [2.598, 2.602, 2.604, 2.605, 2.615, 2.624, 2.676], "ωB97M-V_bond_orders": [0.05, 0.05, 0.05, 0.05, 0.05, 0.05, 0.04]}], "ωB97M-V_charges_e": {"Sr": 1.79, "NH₂OH": -0.03, "H₂O, on average": 0.03}, "the_ligands'_movable_protons_are_on": {"O on N": 1}, "most_positive_proton": {"on": "O", "ωB97M-V_charge_e": 0.429, "B3LYP-D4_bond_length_Å": 0.971}, "ωB97M-V_levels_eV": {"highest filled": -10.514, "lowest empty": 0.26}, "ωB97M-V_dipole_D": 8.63, "ωB97M-V_SMD_solvation_energy_kJ_per_mol": -819.5, "B3LYP-D4_zero_point_energy_kJ_per_mol": 539.4, "symmetry_number": 1, "searched": {"relaxations by the learned potential": 528, "constitutions ranked by DFT": 66, "forms that DFT began to relax": 10}, "other_forms": [{"form": "[Sr(NH₂OH)(H₂O)₇]²⁺", "spin": "singlet", "shape": "dodecahedral", "donors": {"O on NH of NH₂OH": 1, "H₂O": 7}, "the_ligands'_movable_protons_are_on": {"O on N, bound to the centre": 1}, "free_energy_above_it_with_no_outer_waters_kJ_per_mol": {"ωB97M-V": 8.8, "PBE0-D3(BJ)": 8.7, "r²SCAN-D4": 7.5, "LC-ωPBE-D3(BJ)": 10.0}}, {"form": "[Sr(NH₂OH)(H₂O)₆]²⁺", "spin": "singlet", "shape": "capped octahedral", "donors": {"amine N of NH₂OH": 1, "H₂O": 6}, "the_ligands'_movable_protons_are_on": {"O on N": 1}, "free_energy_above_it_with_no_outer_waters_kJ_per_mol": {"ωB97M-V": 17.2, "PBE0-D3(BJ)": 15.6, "r²SCAN-D4": 19.0, "LC-ωPBE-D3(BJ)": 15.3}}], "B3LYP-D4_harmonic_wavenumbers_cm⁻¹": "19i 15 30 40 50 62 64 74 77 82 85 88 94 96 106 114 124 130 134 139 143 146 170 173 184 189 190 200 205 208 227 231 236 237 262 280 329 337 345 354 362 363 369 377 391 677 973 1169 1325 1472 1573 1578 1578 1578 1579 1580 1584 1621 3451 3501 3526 3758 3768 3768 3769 3769 3769 3770 3834 3846 3846 3847 3848 3848 3850", "B3LYP-D4_atoms_Å": "Sr 0.000 0.000 0.000; N 0.424 1.897 -1.970; O -0.647 2.063 -2.904; H 0.601 2.829 -1.583; H 1.248 1.673 -2.537; O -2.181 0.220 -1.535; O 2.234 1.252 0.472; O -0.012 0.007 2.624; O 1.717 -1.877 0.604; O -1.245 2.135 0.800; O -1.577 -1.980 0.605; O 0.569 -1.300 -2.184; H -1.337 1.447 -2.571; H -2.992 0.593 -1.152; H -2.475 -0.544 -2.056; H 2.312 2.218 0.486; H 2.871 0.938 1.132; H 0.052 -0.814 3.136; H 0.523 0.649 3.116; H 1.811 -2.705 0.109; H 1.943 -2.103 1.519; H -1.676 2.226 1.664; H -1.701 2.763 0.220; H -1.437 -2.580 1.354; H -2.538 -1.943 0.486; H 0.222 -1.028 -3.048; H 0.622 -2.267 -2.229", "forms_compared_with_outer_waters": {"about": "Each is from its own search, and as DFT left it. Their free energies are by ωB97M-V and the learned potential's vibrations, and are unsure by about 10 kJ/mol. ", "forms": [{"form": "[Sr(NH₂OH)(H₂O)₇]²⁺", "spin": "singlet", "shape": "dodecahedral", "donors": {"amine N of NH₂OH": 1, "H₂O": 7}, "the_ligands'_movable_protons_are_on": {"O on N": 1}, "free_energy_kJ_per_mol": 0}, {"form": "[Sr(NH₂OH)(H₂O)₇]²⁺", "spin": "singlet", "shape": "dodecahedral", "donors": {"O on NH of NH₂OH": 1, "H₂O": 7}, "the_ligands'_movable_protons_are_on": {"O on N, bound to the centre": 1}, "free_energy_kJ_per_mol": 12}]}, "its_clusters_with_outer_waters": [{"hydrogen_bonds_given_to_the_outer_waters": 14, "hydrogen_bonds_taken_from_them": 6, "ωB97M-V_charge_on_them_e": 0.43, "B3LYP-D4_bonds_to_the_centre_Å": {"amine N of NH₂OH": [2.79], "H₂O": [2.62, 2.632, 2.632, 2.634, 2.656, 2.691, 2.74]}, "ωB97M-V_chemical_potential_less_that_with_no_outer_waters_kJ_per_mol": 4.4}], "the_first_cluster's_B3LYP-D4_atoms_Å": "Sr 0.000 0.000 0.000; N 0.515 1.907 -1.970; O -0.681 2.327 -2.645; H 0.921 2.770 -1.600; H 1.159 1.595 -2.704; O -1.974 0.099 -1.897; O 1.910 1.639 0.729; O 0.034 -0.200 2.684; O 1.926 -1.721 0.617; O -1.813 1.738 0.790; O -1.560 -2.083 0.408; O 0.702 -1.295 -2.181; H -1.289 1.555 -2.517; H -2.854 0.233 -1.477; H -2.005 -0.792 -2.304; H 1.660 2.597 0.687; H 2.223 1.485 1.649; H 0.156 -1.095 3.080; H 0.800 0.315 3.023; H 2.576 -1.792 -0.121; H 2.451 -1.657 1.445; H -2.016 1.758 1.748; H -1.727 2.664 0.465; H -1.067 -2.819 0.833; H -2.335 -1.864 0.986; H 1.613 -1.648 -2.189; H 0.092 -2.026 -2.396; O 0.356 -3.837 1.329; H 0.592 -4.719 1.004; H 1.019 -3.206 0.951; O 3.103 -1.669 3.151; H 3.882 -2.187 3.400; H 2.323 -2.128 3.544; O -2.365 0.817 3.333; H -1.448 0.443 3.257; H -2.463 1.121 4.247; O 2.486 0.957 3.319; H 2.803 1.466 4.080; H 2.889 0.057 3.384; O 3.426 -1.580 -1.661; H 4.245 -2.045 -1.887; H 3.659 -0.620 -1.565; O -4.092 0.643 -0.243; H -3.374 1.187 0.167; H -4.827 1.250 -0.417; O -3.698 -1.178 1.859; H -3.306 -0.534 2.488; H -4.031 -0.610 1.131; O 3.741 1.091 -1.259; H 3.144 1.319 -0.504; H 4.620 1.398 -0.992; O -1.379 4.055 -0.595; H -2.002 4.779 -0.757; H -1.280 3.573 -1.449; O 0.635 -2.677 3.759; H 0.232 -3.079 4.542; H 0.470 -3.291 3.003; O 1.154 4.259 0.512; H 1.108 4.725 1.361; H 0.236 4.282 0.155; O -1.735 -2.676 -2.273; H -1.821 -2.640 -1.291; H -2.311 -3.393 -2.577"}], "run_times": ["a search by a learned potential (OrbMol-v2, with a cheap continuum), with single points by B3LYP-D4 in C-PCM water in PySCF, 4 runs (3 to 30 atoms): 18 to 555 s each on 8 vCPUs (AMD EPYC, Intel Xeon).", "relaxation of the likeliest forms by B3LYP-D4 in C-PCM water, in PySCF, 3 runs (24 to 30 atoms): 195 to 1,484 s each on 8 vCPUs (AMD EPYC, Intel Xeon).", "a search by a learned potential (OrbMol-v2, with a cheap continuum), with single points and forces by B3LYP-D4 in C-PCM water in PySCF, 3 runs (28 to 30 atoms): 364 to 956 s each on 8 vCPUs (AMD EPYC).", "relaxation of the likeliest forms by B3LYP-D4 in C-PCM water, in PySCF, 2 runs (3 to 5 atoms): 17 to 33 s each on 4 vCPUs (AMD EPYC).", "vibrations by B3LYP-D4 in C-PCM water, in PySCF, 2 runs (3 to 5 atoms): 5 to 11 s each on 4 vCPUs (AMD EPYC).", "def2-TZVPD single points in PySCF, in four functionals in SMD water, and in ωB97M-V also in C-PCM and a vacuum, 12 runs (3 to 30 atoms): 11 to 1,066 s each on 4 vCPUs (AMD EPYC, Intel Xeon).", "vibrations by B3LYP-D4 in C-PCM water, in PySCF, 6 runs (22 to 28 atoms): 413 to 1,146 s each on 16 vCPUs (AMD EPYC, Intel Xeon).", "a search of outer waters by a learned potential (OrbMol-v2, with a cheap continuum), 9 runs (41 to 64 atoms): 557 to 1,968 s each on 32 vCPUs (AMD EPYC, Intel Xeon).", "relaxation with outer waters by B3LYP-D4 in C-PCM water, in PySCF, 9 runs (41 to 64 atoms): 406 to 1,203 s each on 16 vCPUs (AMD EPYC, Intel Xeon).", "def2-TZVPD single points in PySCF, in three functionals in SMD water, 4 runs (63 to 64 atoms): 872 to 1,201 s each on 32 vCPUs (AMD EPYC, Intel Xeon).", "def2-TZVPD single points in PySCF, in three functionals in SMD water, 2 runs (58 atoms): 1,025 to 1,082 s each on 16 vCPUs (AMD EPYC).", "vibrations with outer waters by B3LYP-D4 in C-PCM water, in PySCF, 12 runs (41 to 64 atoms): 809 to 2,823 s each on 32 vCPUs (AMD EPYC, Intel Xeon).", "def2-TZVPD single points in PySCF, in three functionals in SMD water, 3 runs (41 atoms): 702 to 901 s each on 8 vCPUs (AMD EPYC, Intel Xeon)."]}